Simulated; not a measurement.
{"series": "Cr on Sc's site in different crystals", "what_changes": "the host, in order of its band gap", "about": "These values are gathered from the members' own records, and the series may have further members that aren't given here. A pair of members is compared in the methods that have both. The methods disagree on it if two put it in opposite orders, each by more than any stated margin, and it's otherwise too close to tell if one is within that margin. Signs are counted likewise. A percentage is null where the mean size is within the margin. Agreement between methods doesn't show that they're right.", "quantities": [{"quantity": "the donor level, at which it stops being positive, in eV below the conduction-band bottom", "methods_and_checks": ["Each member is one guest atom in a supercell at one k-point, corrected for the cell's size, and usually by a larger cell in r²SCAN, which in narrow gaps has four. With VASP its structures were searched for in PBEsol and relaxed in r²SCAN, with rVV10 where that is named. The hybrids HSE06 and DD-RSH-CAM, in our DFT code, start mainly from those and from each other's, and r²SCAN's levels are set against HSE06's band edges, so the three aren't independent. Spin–orbit coupling is left out. Where an element has several sites, members may be on different ones. A value that isn't settled is left out, and the members' own records have further doubts. On 104 measured levels r²SCAN was 14% of the gap off on average, which passed our mark. It missed on 3d metals on a site and in Ge. On 105 measured levels HSE06 was 13% of the gap off on average, which passed our mark. It missed on 3d metals on a site, on interstitials and in Ge. On 98 measured levels DD-RSH-CAM was 16% of the gap off on average, which passed our mark. It missed on 3d metals on a site, on interstitials, in Ge, on single acceptors, on interstitial hydrogen and on 3d metals. The tests of the method as it's run here weren't blind: the calculation, and our rules for which values count, were refined after results on those cases had been seen, though nothing was fitted to them. In earlier blind tests against measurement, all three passed our mark on hydrogen and missed it on single donors, and r²SCAN passed it on 3d metals and missed it on single acceptors. A level in the gap is never negative, so the tally of signs says nothing here."], "members": [{"member": "Sc2O3 (Ia-3)", "r²SCAN": 3.95, "HSE06": 4.32, "DD-RSH-CAM": 5.8}, {"member": "ScAl7N8 (Cm)", "r²SCAN": 2.18, "HSE06": 2.55, "DD-RSH-CAM": 3.24}], "agreement": {"margin": 0.05, "all methods": {"on_each_member's_sign": {"agree": 2, "disagree": 0}, "on_each_pair's_order": {"agree": 1, "disagree": 0}}, "HSE06 against r²SCAN": {"on_each_member's_sign": {"agree": 2, "disagree": 0}, "on_each_pair's_order": {"agree": 1, "disagree": 0}, "mean_difference": 0.37, "mean_absolute_difference_as_percent_of_the_mean_size": 12.1, "mean_absolute_difference_in_changes_between_members_as_percent_of_their_mean_size": 0.0}, "DD-RSH-CAM against r²SCAN": {"on_each_member's_sign": {"agree": 2, "disagree": 0}, "on_each_pair's_order": {"agree": 1, "disagree": 0}, "mean_difference": 1.45, "mean_absolute_difference_as_percent_of_the_mean_size": 47.5, "mean_absolute_difference_in_changes_between_members_as_percent_of_their_mean_size": 44.6}}}, {"quantity": "the acceptor level, at which it turns negative, in eV above the valence-band top", "methods_and_checks": ["Each member is one guest atom in a supercell at one k-point, corrected for the cell's size, and usually by a larger cell in r²SCAN, which in narrow gaps has four. With VASP its structures were searched for in PBEsol and relaxed in r²SCAN, with rVV10 where that is named. The hybrids HSE06 and DD-RSH-CAM, in our DFT code, start mainly from those and from each other's, and r²SCAN's levels are set against HSE06's band edges, so the three aren't independent. Spin–orbit coupling is left out. Where an element has several sites, members may be on different ones. A value that isn't settled is left out, and the members' own records have further doubts. On 104 measured levels r²SCAN was 14% of the gap off on average, which passed our mark. It missed on 3d metals on a site and in Ge. On 105 measured levels HSE06 was 13% of the gap off on average, which passed our mark. It missed on 3d metals on a site, on interstitials and in Ge. On 98 measured levels DD-RSH-CAM was 16% of the gap off on average, which passed our mark. It missed on 3d metals on a site, on interstitials, in Ge, on single acceptors, on interstitial hydrogen and on 3d metals. The tests of the method as it's run here weren't blind: the calculation, and our rules for which values count, were refined after results on those cases had been seen, though nothing was fitted to them. In earlier blind tests against measurement, all three passed our mark on hydrogen and missed it on single donors, and r²SCAN passed it on 3d metals and missed it on single acceptors. A level in the gap is never negative, so the tally of signs says nothing here."], "members": [{"member": "Sc2O3 (Ia-3)", "r²SCAN": 4.97, "HSE06": 4.73, "DD-RSH-CAM": 5.4}, {"member": "ScAl7N8 (Cm)", "r²SCAN": 4.13, "HSE06": 3.83, "DD-RSH-CAM": 4.2}], "agreement": {"margin": 0.05, "all methods": {"on_each_member's_sign": {"agree": 2, "disagree": 0}, "on_each_pair's_order": {"agree": 1, "disagree": 0}}, "HSE06 against r²SCAN": {"on_each_member's_sign": {"agree": 2, "disagree": 0}, "on_each_pair's_order": {"agree": 1, "disagree": 0}, "mean_difference": -0.27, "mean_absolute_difference_as_percent_of_the_mean_size": 5.9, "mean_absolute_difference_in_changes_between_members_as_percent_of_their_mean_size": 7.1}, "DD-RSH-CAM against r²SCAN": {"on_each_member's_sign": {"agree": 2, "disagree": 0}, "on_each_pair's_order": {"agree": 1, "disagree": 0}, "mean_difference": 0.25, "mean_absolute_difference_as_percent_of_the_mean_size": 5.5, "mean_absolute_difference_in_changes_between_members_as_percent_of_their_mean_size": 42.9}}}, {"quantity": "formation energy from the elements at 0 K, with the Fermi level in mid-gap, in eV", "methods_and_checks": ["The guest comes from its element at 0 K, and any atom that it replaces returns to its own, so no compound limits their chemical potentials. The Fermi level is in the middle of HSE06's gap, and each method has its own lowest charge there. The elements have r²SCAN's structures and magnetic orders in each method, but for weak moments and moves worth under 0.05 eV, and any change that r²SCAN found in a larger supercell is added in each. Unless it's noted otherwise, the r²SCAN and rev-vdW-DF2 values are VASP's, shifted by our DFT code's difference from it on single points in r²SCAN. The HSE06 value comes from the same code and supercells as its levels, with no dispersion forces. The rev-vdW-DF2 value comes from single points in VASP on r²SCAN's structures and spins, at each charge within 0.5 eV of the lowest in r²SCAN. HSE06's and rev-vdW-DF2's formation energies haven't been checked against measurements."], "members": [{"member": "Sc2O3 (Ia-3)", "note": "HSE06's value rests on elemental Cr and Sc, and a hybrid is poorly suited to a magnetic metal.", "r²SCAN": 3.76, "HSE06": 3.63, "rev-vdW-DF2": 4.27}, {"member": "ScAl7N8 (Cm)", "note": "HSE06's value rests on elemental Cr and Sc, and a hybrid is poorly suited to a magnetic metal.", "r²SCAN": 2.54, "HSE06": 2.83, "rev-vdW-DF2": 2.7}], "agreement": {"margin": 0.1, "all methods": {"on_each_member's_sign": {"agree": 2, "disagree": 0}, "on_each_pair's_order": {"agree": 1, "disagree": 0}}, "HSE06 against r²SCAN": {"on_each_member's_sign": {"agree": 2, "disagree": 0}, "on_each_pair's_order": {"agree": 1, "disagree": 0}, "mean_difference": 0.08, "mean_absolute_difference_as_percent_of_the_mean_size": 6.7, "mean_absolute_difference_in_changes_between_members_as_percent_of_their_mean_size": 34.4}, "rev-vdW-DF2 against r²SCAN": {"on_each_member's_sign": {"agree": 2, "disagree": 0}, "on_each_pair's_order": {"agree": 1, "disagree": 0}, "mean_difference": 0.335, "mean_absolute_difference_as_percent_of_the_mean_size": 10.6, "mean_absolute_difference_in_changes_between_members_as_percent_of_their_mean_size": 28.7}}}]}